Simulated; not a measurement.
{"formula": "Sc2CrF8", "space_group": "C2/m", "property": "orbital make-up of the electronic states", "method": {"name": "r²SCAN+U (U = 1 eV on Cr), with Löwdin's projections of the states", "program": "our DFT code", "known_error": "In our tests on eleven compounds of Cr to Ni, VASP's U, which acts on other orbitals than our DFT code's, gave the d states 1 to 9 points more of the valence edge, in one made the lowest empty state another band's, and moved the d states' centre up by up to 0.4 eV and the anion's p down by up to 0.6 in the five where those were compared, while another choice of orbitals often changes a share by 10 to 60% of itself."}, "notes": ["Our DFT code projects the states on free atoms' orbitals, made orthogonal by Löwdin's method, and our own script averages over energy, so counts and shares are approximate.", "A shell's centre is the mean energy of the middle 80% of its filled states, over all its element's atoms, and its marks are the means around their 10% and 90% points. Its count includes its share of the bonds, so a formally empty shell has one too.", "What a shell has below the lowest energy that is counted, as in the 2s bands of N, O and F, is left out, so its count can be short.", "Energies are from the valence-band top, and states are counted down to −12 eV. A shell may have gaps between its marks, so its centre is a mean and needn't be a level. Weight in a distant band can pull a mark far out, and the centre too.", "The U lowers the filled states of the shell that it acts on and raises the empty ones, so these figures depend on its size.", "The shares of the highest filled and the lowest empty state are means over any states that are degenerate with them. Those within 0.3 eV can differ, since a flatter band nearby can outweigh that state.", "The rest of the states lies in shells that aren't named, such as most elements' outer s, or in no orbital, as between the atoms. Most metals' empty p shells aren't projected on, so their neighbours' counts and shares take in part of that weight.", "The d shell of Sc is wide enough to take in part of the neighbours' states, so its weight in the filled states can be too high.", "The remaining notes are on the crystal's structure and ground state.", "In our tests on five chlorides and bromides, the gap in r²SCAN with a U was up to 1.5 eV too narrow. We have tested no fluoride, whose gap may be several eV too narrow.", "r²SCAN+U can choose the wrong magnetic order, or give one to a crystal that really has none."], "caution": "The crystal's structure or ground state is in some doubt; see the notes after the results.", "values": {"filled_shells": {"Sc 3d": {"electrons_per_atom": 1.0, "centre_eV": -6.96, "lower_mark_eV": -7.9, "upper_mark_eV": -5.6}, "Cr 3d": {"electrons_per_atom": 4.3, "centre_eV": -1.65, "lower_mark_eV": -6.6, "upper_mark_eV": -0.2}, "F 2p": {"electrons_per_atom": 5.6, "centre_eV": -6.26, "lower_mark_eV": -7.7, "upper_mark_eV": -5.1}}, "shares_within_0.3_eV_of_the_valence_band_top_percent": {"Cr 3d": 84, "F 2p": 10, "Sc 3d": 2, "the rest": 4}, "shares_within_0.3_eV_of_the_conduction_band_bottom_percent": {"Cr 3d": 69, "Sc 3d": 12, "F 2p": 7, "the rest": 11}, "shares_of_the_highest_filled_state_percent": {"Cr 3d": 82, "F 2p": 13, "Sc 3d": 1, "the rest": 4}, "shares_of_the_lowest_empty_state_percent": {"Cr 3d": 65, "Sc 3d": 15, "F 2p": 4, "the rest": 16}, "other_spins_edge_below_the_valence_band_top_eV": 4.85, "other_spins_edge_above_the_conduction_band_bottom_eV": 0.49, "top_and_bottom_have_opposite_spins": false}, "structure": {"cell": {"a": 8.572, "b": 6.481, "c": 5.165, "beta": 102.71}, "sites": [["Sc", "4i", 0.3191, 0, 0.5637], ["Cr", "2a", 0, 0, 0], ["F", "4i", 0.1684, 0, 0.8057], ["F", "4i", 0.4399, 0, 0.2612], ["F", "8j", 0.1478, 0.1926, 0.3108]], "relaxed_in": "r²SCAN+U (U = 1 eV on Cr)", "starting_structure": "a calculated one from the Alexandria database"}, "ground_state": {"method": "r²SCAN+U", "program": "our DFT code", "energy_above_hull_meV_per_atom": 37, "magnetic_order": "ferromagnetic", "kind_of_order_is_decided_in_this_method": false}, "notes_on_the_results": {"notes": ["The remaining notes are on the crystal's structure and ground state.", "The lowest calculated mixture of competing phases rests on the fitted energy of Cr, with which that metal's compounds are usually off by 0.1 eV for each of its atoms, and seldom by over 0.3. Alloys and other metal-rich compounds of Cr are left out in r²SCAN+U, and one of them might lower the mixture.", "The magnetic order is undecided, since the lowest states are too close to rank with confidence.", "The gap depends on the order: in r²SCAN+U and on the same k-points, another state, with opposed spins and no net moment, has a gap that is 0.26 eV wider.", "The electrons with a U may settle in several states, and this is the lowest that a search found in this cell."]}, "run_times": {"this_property": ["Our DFT code, r²SCAN+U single point with density of states (11 atoms, 5×5×5 k-mesh, 11×11×11 k-mesh for the density of states, spin-polarised): 24 s on 16 vCPUs (AMD EPYC)."]}}